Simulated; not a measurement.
{"formula": "LaPd4Au2", "space_group": "I4/mmm", "property": "plasma frequency and Fermi velocity", "method": {"name": "r²SCAN", "program": "The DFT code and BoltzTraP2 26.3.1", "known_error": "In our tests on 28 metals, its plasma frequencies missed the measured ones by 13% in the median and were mostly too high, most of all in the magnets Fe and FeSn, at 1.7 and 2.6 times the measured."}, "notes": ["BoltzTraP2 interpolated the bands from 163 irreducible k-points. The sums over the Fermi surface are at 300 K, without spin–orbit coupling. The plasma frequency is Drude's, unscreened. All electrons are taken to have one mean free path λ, which isn't calculated. Correlations that make electrons heavier are left out."], "structure": {"cell": {"a": 6.823, "c": 5.493}, "sites": [["La", "2a", 0, 0, 0], ["Pd", "8h", 0.2994, 0.2994, 0], ["Au", "4d", 0, 0.5, 0.25]], "relaxed_in": "r²SCAN", "starting_structure": "a calculated one from the Alexandria database"}, "values": {"plasma_frequency_eV": 4.03, "rms_fermi_velocity_1e5_m_per_s": 5.49, "resistivity_times_mean_free_path_1e-16_ohm_m2": 18.1, "lowest_plasma_frequency_eV": 3.81, "highest_plasma_frequency_eV": 4.44, "resistivity_times_mean_free_path_along_best_axis_1e-16_ohm_m2": 14.7, "resistivity_times_mean_free_path_along_worst_axis_1e-16_ohm_m2": 20.4}, "ground_state": {"method": "r²SCAN", "program": "dft", "energy_above_hull_meV_per_atom": 20, "magnetic_order": "none"}, "notes_on_the_results": {"notes": ["The plasma frequency is 3.81 eV in the ab plane and 4.44 along c, with a root mean square of 4.03. On their own k-mesh, these sums have 0.38 states per eV and atom at the Fermi level.", "The resistivity times λ is 20.4 × 10⁻¹⁶ Ω m² in the ab plane and 14.7 along c, with a harmonic mean of 18.1."]}, "run_times": {"this_property": ["r²SCAN single point with band energies, 2 runs (7 atoms, 7×7×7 k-mesh): 15 s (bands at 75 k-points) and 21 s (bands at 163 k-points) on 4 vCPUs (AMD EPYC).", "r²SCAN single point with band energies (7 atoms, 7×7×7 k-mesh, bands at 320 k-points): 11 s on 16 vCPUs (AMD EPYC).", "BoltzTraP2, band interpolation and Boltzmann transport, 2 runs (7 atoms, 3 bands): 4 s (163 irreducible k-points) and 5 s (75 irreducible k-points) on 4 vCPUs (AMD EPYC).", "Together these used 5.9 vCPU-minutes."]}}